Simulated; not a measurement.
{"formula": "Sc4RuPt3", "space_group": "P4/mmm", "property": "Bader charges", "method": {"name": "r²SCAN, with Bader's analysis of the density", "program": "our DFT code", "known_error": "In our tests on over 100 crystals, our DFT code's and VASP's mean charges of an element differed by 0.01 e in the median, and by about 0.3 e at most, in perchlorates, where our DFT code's match a calculation with all the electrons."}, "notes": ["Sites are numbered by element in the order of the structure's list, and are given only where an element's atoms differ by 0.05 e or more.", "A Bader charge is not an oxidation state: in a salt it's usually smaller, and in an alloy it also counts how the atoms share the space.", "Our own script averages the atoms' charges, and gives any maximum of the density on a bond between two like atoms of a non-metal or metalloid to those atoms.", "Electrons between the atoms, as in an electride, count as an atom's unless the density has a maximum there.", "The values leave out spin–orbit coupling."], "values": {"mean_charges_e": {"Sc": 1.63, "Ru": -1.56, "Pt": -1.65}, "charges_of_unlike_sites_e": {"Sc1": 1.58, "Sc2": 1.68}, "mean_basin_volumes_Å3": {"Sc": 10.0, "Ru": 23.3, "Pt": 25.0}}, "structure": {"cell": {"a": 3.278, "c": 12.878}, "sites": [["Sc", "2g", 0, 0, 0.1186], ["Sc", "2g", 0, 0, 0.3731], ["Ru", "1c", 0.5, 0.5, 0], ["Pt", "1d", 0.5, 0.5, 0.5], ["Pt", "2h", 0.5, 0.5, 0.2486]], "relaxed_in": "r²SCAN", "starting_structure": "a calculated one from the Alexandria database"}, "ground_state": {"method": "r²SCAN", "program": "our DFT code", "energy_above_hull_meV_per_atom": 16, "magnetic_order": "none"}, "run_times": {"this_property": ["Our DFT code, r²SCAN single point with Bader charges (8 atoms, 676 k-points): 22 s on 4 vCPUs (AMD EPYC)."]}}